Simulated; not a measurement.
{"formula": "C12H8N4O9", "space_group": "P-1", "property": "electric field gradients and quadrupole couplings", "method": {"name": "r²SCAN+rVV10", "program": "dft", "known_error": "In our tests on 74 crystals, 83 quadrupole couplings of various elements lay typically 10% from the measured ones, and within 25% four times in five, though small ones can be far off."}, "notes": ["The gradients are for atoms at rest. Vzz is the tensor's principal value of largest size. A coupling is the size of eQVzz/h, for the isotope's tabulated quadrupole moment Q (Stone, IAEA, INDC(NDS)-0833, 2021). A site's number counts its element's sites in the structure's order.", "Our tests had no ²H, and no ¹⁴N in a molecule. Where water or a CH₃, NH₃ or NH₄ group turns, a measured coupling is an average, and can be far smaller.", "The remaining notes are on the crystal's structure and ground state.", "In a crystal of molecules, the gap in r²SCAN+rVV10 was typically 35 to 45% narrower than by G₀W₀ in our tests."], "caution": "Some of these results are doubtful; see the notes after them.", "structure": {"cell": {"a": 7.971, "b": 7.584, "c": 11.621, "alpha": 91.21, "beta": 93.22, "gamma": 112.35}, "sites": [["C", "2i", 0.0334, 0.2633, 0.0218], ["C", "2i", 0.1029, 0.2062, 0.9275], ["C", "2i", 0.1345, 0.3071, 0.1263], ["C", "2i", 0.1503, 0.788, 0.4576], ["C", "2i", 0.2095, 0.9811, 0.487], ["C", "2i", 0.2193, 0.6761, 0.5209], ["C", "2i", 0.2763, 0.2026, 0.9348], ["C", "2i", 0.312, 0.2973, 0.1441], ["C", "2i", 0.3389, 0.0585, 0.5793], ["C", "2i", 0.3728, 0.2428, 0.0397], ["C", "2i", 0.4018, 0.2648, 0.6135], ["C", "2i", 0.4073, 0.9418, 0.6391], ["H", "2i", 0.0995, 0.7283, 0.9865], ["H", "2i", 0.0517, 0.7239, 0.3859], ["H", "2i", 0.1595, 1.0734, 0.438], ["H", "2i", 0.1826, 0.5255, 0.5028], ["H", "2i", 0.3327, 0.1643, 0.8604], ["H", "2i", 0.3964, 0.6714, 0.6549], ["H", "2i", 0.4283, 0.5375, 0.2874], ["H", "2i", 0.5101, -0.0087, 0.71], ["O", "2i", 0.0531, 0.5547, 0.803], ["O", "2i", 0.0636, 0.0969, 0.7388], ["O", "2i", 0.1015, 0.3457, 0.3201], ["O", "2i", 0.1638, 0.8669, 0.1843], ["O", "2i", 0.3293, 0.3666, 0.5725], ["O", "2i", 0.3521, 0.6919, 0.0356], ["O", "2i", 0.406, 0.8518, 0.8802], ["O", "2i", 0.4119, 0.3448, 0.2366], ["O", "2i", 0.5407, 0.3219, 0.6907], ["N", "2i", 0.0064, 0.8575, 0.1793], ["N", "2i", 0.0561, 0.3705, 0.2208], ["N", "2i", 0.3445, 0.7554, 0.6087], ["N", "2i", 0.4489, 0.7666, 0.9578]], "relaxed_in": "r²SCAN+rVV10", "starting_structure": "a measured one from the Crystallography Open Database"}, "values": {"sites": {"C1": {"Vzz_1e21_V_per_m2": 4.09, "asymmetry": 0.35}, "C2": {"Vzz_1e21_V_per_m2": 2.64, "asymmetry": 0.65}, "C3": {"Vzz_1e21_V_per_m2": 2.76, "asymmetry": 0.51}, "C4": {"Vzz_1e21_V_per_m2": 3.37, "asymmetry": 0.21}, "C5": {"Vzz_1e21_V_per_m2": 4.79, "asymmetry": 0.15}, "C6": {"Vzz_1e21_V_per_m2": -4.02, "asymmetry": 0.81}, "C7": {"Vzz_1e21_V_per_m2": 3.74, "asymmetry": 0.2}, "C8": {"Vzz_1e21_V_per_m2": 2.98, "asymmetry": 0.33}, "C9": {"Vzz_1e21_V_per_m2": 2.37, "asymmetry": 0.34}, "C10": {"Vzz_1e21_V_per_m2": 2.78, "asymmetry": 0.6}, "C11": {"Vzz_1e21_V_per_m2": 3.4, "asymmetry": 0.7}, "C12": {"Vzz_1e21_V_per_m2": -3.71, "asymmetry": 0.86}, "H1": {"Vzz_1e21_V_per_m2": 2.65, "asymmetry": 0.02, "isotope": "2H", "quadrupole_coupling_size_MHz": 0.183, "highest_NQR_line_MHz": 0.138}, "H2": {"Vzz_1e21_V_per_m2": 2.85, "asymmetry": 0.05, "isotope": "2H", "quadrupole_coupling_size_MHz": 0.197, "highest_NQR_line_MHz": 0.15}, "H3": {"Vzz_1e21_V_per_m2": 2.71, "asymmetry": 0.01, "isotope": "2H", "quadrupole_coupling_size_MHz": 0.187, "highest_NQR_line_MHz": 0.141}, "H4": {"Vzz_1e21_V_per_m2": 2.74, "asymmetry": 0.04, "isotope": "2H", "quadrupole_coupling_size_MHz": 0.189, "highest_NQR_line_MHz": 0.144}, "H5": {"Vzz_1e21_V_per_m2": 2.84, "asymmetry": 0.04, "isotope": "2H", "quadrupole_coupling_size_MHz": 0.196, "highest_NQR_line_MHz": 0.149}, "H6": {"Vzz_1e21_V_per_m2": 2.92, "asymmetry": 0.1, "isotope": "2H", "quadrupole_coupling_size_MHz": 0.202, "highest_NQR_line_MHz": 0.156}, "H7": {"Vzz_1e21_V_per_m2": 2.08, "asymmetry": 0.2, "isotope": "2H", "quadrupole_coupling_size_MHz": 0.144, "highest_NQR_line_MHz": 0.115}, "H8": {"Vzz_1e21_V_per_m2": 2.7, "asymmetry": 0.07, "isotope": "2H", "quadrupole_coupling_size_MHz": 0.187, "highest_NQR_line_MHz": 0.143}, "O1": {"Vzz_1e21_V_per_m2": -21.8, "asymmetry": 0.71, "isotope": "17O", "quadrupole_coupling_size_MHz": 13.5, "highest_NQR_line_MHz": 3.74}, "O2": {"Vzz_1e21_V_per_m2": -21.5, "asymmetry": 0.79, "isotope": "17O", "quadrupole_coupling_size_MHz": 13.3, "highest_NQR_line_MHz": 3.64}, "O3": {"Vzz_1e21_V_per_m2": -22.4, "asymmetry": 0.68, "isotope": "17O", "quadrupole_coupling_size_MHz": 13.9, "highest_NQR_line_MHz": 3.87}, "O4": {"Vzz_1e21_V_per_m2": -22.1, "asymmetry": 0.7, "isotope": "17O", "quadrupole_coupling_size_MHz": 13.7, "highest_NQR_line_MHz": 3.81}, "O5": {"Vzz_1e21_V_per_m2": -14.6, "asymmetry": 0.09, "isotope": "17O", "quadrupole_coupling_size_MHz": 9.01, "highest_NQR_line_MHz": 2.7}, "O6": {"Vzz_1e21_V_per_m2": -22.3, "asymmetry": 0.62, "isotope": "17O", "quadrupole_coupling_size_MHz": 13.8, "highest_NQR_line_MHz": 3.88}, "O7": {"Vzz_1e21_V_per_m2": -22.1, "asymmetry": 0.66, "isotope": "17O", "quadrupole_coupling_size_MHz": 13.7, "highest_NQR_line_MHz": 3.83}, "O8": {"Vzz_1e21_V_per_m2": -14.4, "asymmetry": 0.65, "isotope": "17O", "quadrupole_coupling_size_MHz": 8.93, "highest_NQR_line_MHz": 2.5}, "O9": {"Vzz_1e21_V_per_m2": 12.0, "asymmetry": 0.14, "isotope": "17O", "quadrupole_coupling_size_MHz": 7.43, "highest_NQR_line_MHz": 2.22}, "N1": {"Vzz_1e21_V_per_m2": -2.14, "asymmetry": 0.28, "Vzz_axis": "at 60° to its shortest bond (to O)", "isotope": "14N", "quadrupole_coupling_size_MHz": 1.06, "highest_NQR_line_MHz": 0.868}, "N2": {"Vzz_1e21_V_per_m2": -2.02, "asymmetry": 0.3, "Vzz_axis": "at 61° to its shortest bond (to O)", "isotope": "14N", "quadrupole_coupling_size_MHz": 0.997, "highest_NQR_line_MHz": 0.822}, "N3": {"Vzz_1e21_V_per_m2": 1.73, "asymmetry": 0.13, "Vzz_axis": "at 90° to the line to its nearest atom, an H", "isotope": "14N", "quadrupole_coupling_size_MHz": 0.855, "highest_NQR_line_MHz": 0.669}, "N4": {"Vzz_1e21_V_per_m2": -2.21, "asymmetry": 0.29, "Vzz_axis": "along a", "isotope": "14N", "quadrupole_coupling_size_MHz": 1.09, "highest_NQR_line_MHz": 0.899}}}, "ground_state": {"method": "r²SCAN+rVV10", "program": "dft", "energy_above_hull_meV_per_atom": 484, "magnetic_order": "none"}, "notes_on_the_results": {"notes": ["By Löwdin's projections, N1's p orbital along the axis of Vzz holds 1.13 electrons, and the two across it 1.06 each on average; N2's p orbital along the axis of Vzz holds 1.12 electrons, and the two across it 1.06 each on average; N4's p orbital along the axis of Vzz holds 1.13 electrons, and the two across it 1.06 each on average. These counts move charge from anions to cations, so they compare only between sites with like neighbours, and to about 0.03 electron. In our tests an imbalance of under 0.2 electron followed the gradient poorly.", "Where the asymmetry is near 1, Vzz's sign and axis say little.", "The remaining notes are on the crystal's structure and ground state.", "The crystal's relaxation moved far from the starting structure.", "Its volume ends 9% smaller and its cell's b ends 6% shorter than in the measured structure from which it began. The calculation leaves out thermal and zero-point expansion."]}, "run_times": {"this_property": ["r²SCAN+rVV10 single point with electric field gradients (66 atoms, 75 k-points): 27 s on 16 vCPUs (AMD EPYC).", "r²SCAN+rVV10 single point (66 atoms, 75 k-points): 46 s on 16 vCPUs (AMD EPYC).", "Together these used 19 vCPU-minutes."]}}